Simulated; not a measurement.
{"formula": "CuCdVO4", "space_group": "Cmcm", "property": "orbital make-up of the electronic states", "method": {"name": "r²SCAN, with Löwdin's projections of the states", "program": "our DFT code", "known_error": "In our tests on 61 crystals, our DFT code and VASP agreed within 0.05 eV on a centre and 1 point on a share nine times in ten, but another choice of orbitals often changes a share by 10 to 60% of itself, and typically moves a centre by 0.1 eV, or by 0.3 for an early metal's d and 0.7 for a metal's p."}, "notes": ["Our DFT code projects the states on free atoms' orbitals, made orthogonal by Löwdin's method, and our own script averages over energy, so counts and shares are approximate.", "A shell's centre is the mean energy of the middle 80% of its filled states, over all its element's atoms, and its marks are the means around their 10% and 90% points. Its count includes its share of the bonds, so a formally empty shell has one too.", "What a shell has below the lowest energy that is counted, as in the 2s bands of N, O and F, is left out, so its count can be short.", "In our tests against measurement (in arXiv:1505.05245 and arXiv:2007.11150), r²SCAN put the d states of Zn and Cd 1.6 to 3.2 eV too high.", "Energies are from the valence-band top, and states are counted down to −12 eV, or −17 for Cd 4d. A shell may have gaps between its marks, so its centre is a mean and needn't be a level. Weight in a distant band can pull a mark far out, and the centre too.", "The shares of the highest filled and the lowest empty state are means over any states that are degenerate with them. Those within 0.3 eV can differ, since a flatter band nearby can outweigh that state.", "The rest of the states lies in shells that aren't named, such as most elements' outer s, or in no orbital, as between the atoms. Most metals' empty p shells aren't projected on, so their neighbours' counts and shares take in part of that weight.", "The remaining notes are on the crystal's structure and ground state.", "r²SCAN binds monovalent Cu in oxides too weakly against divalent Cu and the metal, by about 0.1 eV for each Cu atom in our test against measurement. So it makes Cu₂O unstable against CuO and Cu, though the real one is stable.", "r²SCAN puts Cu's and Ag's filled d levels too high, so such a compound's gap is typically 0.8 to 1.5 eV too narrow, and can close."], "structure": {"cell": {"a": 5.982, "b": 8.996, "c": 6.492}, "sites": [["Cu", "4c", 0, 0.3075, 0.25], ["Cd", "4a", 0, 0, 0], ["V", "4c", 0, 0.6344, 0.25], ["O", "8f", 0, 0.2585, 0.5323], ["O", "8g", 0.2333, 0.5174, 0.25]], "relaxed_in": "r²SCAN", "starting_structure": "a measured one from the Crystallography Open Database"}, "values": {"filled_shells": {"Cu 3d": {"electrons_per_atom": 9.6, "centre_eV": -1.09, "lower_mark_eV": -3.3, "upper_mark_eV": -0.5}, "Cd 4d": {"electrons_per_atom": 9.9, "centre_eV": -8.39, "lower_mark_eV": -8.7, "upper_mark_eV": -6.4}, "V 3d": {"electrons_per_atom": 3.0, "centre_eV": -5.29, "lower_mark_eV": -6.8, "upper_mark_eV": -2.1}, "O 2p": {"electrons_per_atom": 5.0, "centre_eV": -4.7, "lower_mark_eV": -6.8, "upper_mark_eV": -2.7}}, "shares_within_0.3_eV_of_the_valence_band_top_percent": {"Cu 3d": 70, "O 2p": 20, "V 3d": 3, "the rest": 7}, "shares_within_0.3_eV_of_the_conduction_band_bottom_percent": {"V 3d": 66, "O 2p": 17, "Cu 3d": 2, "the rest": 15}, "shares_of_the_highest_filled_state_percent": {"Cu 3d": 70, "O 2p": 23, "V 3d": 1, "the rest": 6}, "shares_of_the_lowest_empty_state_percent": {"V 3d": 71, "O 2p": 15, "Cu 3d": 2, "the rest": 11}}, "ground_state": {"method": "r²SCAN", "program": "our DFT code", "energy_above_hull_meV_per_atom": 27, "magnetic_order": "none"}, "run_times": {"this_property": ["Our DFT code, r²SCAN single point with density of states (14 atoms, 100 k-points, 1,089-point k-mesh for the density of states): 19 s on 16 vCPUs (AMD EPYC)."]}}